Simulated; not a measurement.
{"material": "Mo₃S₄ on 3C-SiC(001)", "family": "contacts to silicon carbide", "design": {"semiconductor": "3C-SiC", "face": "(001)", "contact": "Mo3S4"}, "name": "Mo₃S₄ on 3C-SiC(001)", "semiconductor": "3C-SiC", "semiconductor_face": "(001)", "contact": "Mo3S4", "contact_structure": "relaxed from COD 1539033", "contact_space_group": "R-3", "spin": "none, so any magnetic order is left out", "terminating_element": null, "segregated_element": null, "method": "Periodic cells of alternating semiconductor and contact, each with two interfaces and its own orientation of the contact, which takes the strain. The learned potential PET-MAD chose each cell's endings and arrangement. Our DFT code then relaxed all but the semiconductor's middle in r²SCAN (PAW, 480 eV). A barrier joins r²SCAN's Fermi level to the bulk's HSE06 band edges through the electrostatic potential in that middle, with spin–orbit coupling in the valence edge. It and the interface energy are means of the cell's two interfaces. The interface energy is against the bulk semiconductor and the strained contact, whose strain energy is the learned potential's, at the chemical potentials given, which are in the middle of any range that is left free, and against the pure element for any added atoms. That with no reservoir has each cell at the potentials that favour it least, of those that the two crystals allow. A relaxation has settled once its forces are under 0.12 eV/Å and the next step promises under 0.03 eV, or once they are under 0.35 eV/Å and two steps have gained under 0.03 eV.", "check_against_measurements": {"summary": "This method failed its comparison with measurements on such contacts. Against 8 published barriers of cleanly laid or reacted contacts on bare 6H-SiC, it was 0.39 eV off (root mean square), and 0.18 eV too high on average. Seven more, on oxygen-covered 3C-SiC, were 0.71 eV too low. Over all 15, the difference between two contacts was 0.51 eV off, which is worse than the 0.41 eV of predicting none, and had the right sign in only 12 of 23 pairs that differ by 0.2 eV or more. Most compounds, and interface energies, are unchecked. The calculated gaps are 0.11 to 0.14 eV under the measured ones in Hara's thesis (Kyoto University). So these values are this method's, and aren't known to be a real contact's.", "properties": {}}, "notes": ["every interface is clean and at 0 K; the search lets the outer 3 to 4 Å of each crystal mix, which for a reactive metal can take up most or all of the contact, as that may be only 11 Å thick", "the search is short and can miss the lowest arrangement, and the barriers have no image lowering or band bending", "the k-mesh is shifted to leave out the zone's centre, so states at a band's very edge aren't sampled; a negative barrier means that the Fermi level lies in the band, and its size is rough", "VASP supplied the band edges' small steps from the k-mesh to the true extrema, and the spin–orbit shift"], "caution": "Some of these results are doubtful; see the notes after them.", "electron_barrier_eV": -0.13, "hole_barrier_eV": 2.35, "hse06_band_gap_eV": 2.22, "interface_energy_J_per_m2": 1.3, "interface_energy_with_no_reservoir_J_per_m2": 2.27, "values_are": "means over the cells", "cells_without_a_result": 0, "barrier_standard_error_eV": 0.16, "barrier_standard_error_is": "from the 0.27 eV by which such a contact's cells usually scatter", "chemical_potentials_against_the_elements_eV": {"Si": -0.36, "C": -0.36, "Mo": -0.92, "S": -0.69}, "cells": [{"contact_face": "(10-11)", "contact_strains_percent": [-3.7, -5.8], "area_angstrom2": 37.9, "formula": "C36Mo12S22Si40", "electron_barrier_eV": -0.25, "hole_barrier_eV": 2.47, "interface_energy_J_per_m2": 1.09, "k_mesh": [4, 4, 1], "largest_force_eV_per_angstrom": 0.117, "relaxation_settled": true, "thickest_mixed_layer_angstrom": 0.0, "contact_atoms": 34, "contact_atoms_over_3.6_angstrom_from_the_semiconductors": 28, "structure_from_the_learned_potential": {"lattice_angstrom": [[6.157, 0.0, 0.0], [0.0, 6.157, 0.0], [-1.879, 2.043, 38.821]], "species": ["S", "Mo", "S", "S", "S", "S", "S", "Si", "Si", "Si", "Si", "C", "C", "C", "C", "Si", "Si", "Si", "Si", "C", "C", "C", "C", "Si", "Si", "Si", "Si", "C", "C", "C", "C", "Si", "Si", "Si", "Si", "C", "C", "C", "C", "Si", "Si", "Si", "Si", "C", "C", "C", "C", "Si", "Si", "Si", "Si", "C", "C", "C", "C", "Si", "Si", "Si", "Si", "C", "C", "C", "C", "Si", "Si", "Si", "Si", "C", "C", "C", "C", "Si", "Si", "Si", "Si", "C", "C", "C", "C", "Si", "Si", "Si", "Si", "S", "S", "S", "S", "Mo", "S", "S", "S", "Mo", "Mo", "Mo", "Mo", "S", "S", "S", "Mo", "S", "S", "Mo", "S", "S", "S", "Mo", "Mo", "Mo", "Mo", "S"], "cartesian_positions_angstrom": [[1.898, 0.062, -15.253], [3.12, 2.076, -14.974], [4.386, 4.086, -15.001], [1.045, 3.116, -14.442], [3.09, 1.522, -11.793], [6.154, 1.544, -11.762], [6.154, 4.623, -11.68], [1.778, 4.624, -10.341], [1.536, 1.547, -10.344], [4.375, 4.624, -10.342], [4.625, 1.544, -10.33], [1.56, 0.015, -9.268], [1.56, 3.076, -9.268], [4.595, 3.078, -9.265], [4.593, 0.01, -9.263], [-0.001, 6.152, -8.189], [-0.0, 3.091, -8.189], [3.077, 3.066, -8.139], [3.076, 0.021, -8.138], [6.157, 1.542, -7.106], [0.0, 4.621, -7.101], [3.076, 4.622, -7.082], [3.076, 1.544, -7.057], [4.62, 4.62, -5.99], [1.536, 4.62, -5.988], [1.53, 1.541, -5.983], [4.625, 1.541, -5.985], [1.536, -0.0, -4.905], [1.536, 3.082, -4.904], [4.621, -0.0, -4.906], [4.621, 3.082, -4.906], [3.079, 3.079, -3.81], [3.079, 0.0, -3.81], [6.157, 3.079, -3.81], [6.157, 0.0, -3.81], [3.079, 4.618, -2.721], [3.079, 1.539, -2.721], [6.157, 4.618, -2.721], [6.157, 1.539, -2.721], [4.618, 1.539, -1.633], [4.618, 4.618, -1.633], [1.539, 1.539, -1.633], [1.539, 4.618, -1.633], [4.618, 3.079, -0.544], [4.618, 0.0, -0.544], [1.539, 3.079, -0.544], [1.539, 0.0, -0.544], [0.0, 0.0, 0.544], [0.0, 3.079, 0.544], [3.079, 0.0, 0.544], [3.079, 3.079, 0.544], [0.0, 1.539, 1.633], [0.0, 4.618, 1.633], [3.079, 1.539, 1.633], [3.079, 4.618, 1.633], [1.539, 4.618, 2.721], [1.539, 1.539, 2.721], [4.618, 4.618, 2.721], [4.618, 1.539, 2.721], [1.539, 0.0, 3.81], [1.539, 3.079, 3.81], [4.618, 0.0, 3.81], [4.618, 3.079, 3.81], [3.079, 3.075, 4.893], [3.079, 0.0, 4.894], [6.158, 3.071, 4.89], [6.158, 0.005, 4.891], [6.158, 4.615, 5.964], [3.079, 4.615, 5.986], [3.078, 1.539, 6.006], [0.0, 1.539, 6.012], [4.635, 4.614, 7.045], [1.525, 4.614, 7.046], [4.608, 1.537, 7.094], [1.55, 1.537, 7.096], [4.624, 6.133, 8.165], [1.537, 6.13, 8.169], [4.623, 3.097, 8.177], [1.534, 3.099, 8.179], [0.003, 0.02, 9.225], [6.158, 3.067, 9.245], [3.081, 5.904, 9.25], [3.078, 3.311, 9.263], [3.101, 1.512, 10.586], [0.027, 1.539, 10.662], [6.045, 4.64, 10.692], [2.727, 3.827, 12.868], [0.604, 4.791, 13.395], [5.496, 2.79, 13.546], [1.813, 0.673, 13.701], [4.972, 6.022, 14.428], [1.491, 2.79, 14.713], [2.842, 5.065, 14.957], [5.516, 3.946, 15.645], [0.748, 0.074, 15.869], [3.392, 2.993, 16.151], [0.387, 2.179, 16.909], [2.839, 0.052, 17.137], [1.65, 4.162, 17.316], [5.659, 5.214, 17.718], [2.383, 3.76, 19.57], [0.226, 4.794, 19.969], [5.207, 2.738, 20.119], [1.509, 0.615, 20.373], [4.644, 5.97, 21.124], [1.13, 2.724, 21.405], [2.523, 5.01, 21.654], [5.18, 3.887, 22.291], [0.399, 6.156, 22.554], [3.07, 2.918, 22.852]]}, "structure_relaxed_in_r2scan": {"lattice_angstrom": [[6.157, 0.0, 0.0], [0.0, 6.157, 0.0], [-1.922, 2.076, 38.87]], "species": ["S", "Mo", "S", "S", "S", "S", "S", "Si", "Si", "Si", "Si", "C", "C", "C", "C", "Si", "Si", "Si", "Si", "C", "C", "C", "C", "Si", "Si", "Si", "Si", "C", "C", "C", "C", "Si", "Si", "Si", "Si", "C", "C", "C", "C", "Si", "Si", "Si", "Si", "C", "C", "C", "C", "Si", "Si", "Si", "Si", "C", "C", "C", "C", "Si", "Si", "Si", "Si", "C", "C", "C", "C", "Si", "Si", "Si", "Si", "C", "C", "C", "C", "Si", "Si", "Si", "Si", "C", "C", "C", "C", "Si", "Si", "Si", "Si", "S", "S", "S", "S", "Mo", "S", "S", "S", "Mo", "Mo", "Mo", "Mo", "S", "S", "S", "Mo", "S", "S", "Mo", "S", "S", "S", "Mo", "Mo", "Mo", "Mo", "S"], "cartesian_positions_angstrom": [[1.986, -0.01, -15.241], [3.186, 2.009, -14.943], [4.452, 3.962, -14.988], [1.133, 3.022, -14.44], [3.094, 1.522, -11.815], [6.152, 1.537, -11.777], [6.136, 4.621, -11.749], [1.693, 4.62, -10.366], [1.532, 1.541, -10.367], [4.451, 4.621, -10.354], [4.63, 1.536, -10.35], [1.552, 0.01, -9.275], [1.55, 3.071, -9.278], [4.605, 3.071, -9.269], [4.603, 0.007, -9.262], [0.001, 6.154, -8.189], [0.001, 3.082, -8.192], [3.076, 3.065, -8.166], [3.076, 0.016, -8.16], [6.156, 1.54, -7.09], [0.002, 4.616, -7.097], [3.078, 4.616, -7.09], [3.077, 1.542, -7.068], [4.618, 4.619, -5.997], [1.54, 4.619, -5.996], [1.534, 1.539, -5.99], [4.622, 1.539, -5.99], [1.537, -0.001, -4.901], [1.537, 3.08, -4.903], [4.62, -0.002, -4.902], [4.62, 3.08, -4.903], [3.079, 3.079, -3.81], [3.079, 0.0, -3.81], [6.157, 3.079, -3.81], [6.157, 0.0, -3.81], [3.079, 4.618, -2.721], [3.079, 1.539, -2.721], [6.157, 4.618, -2.721], [6.157, 1.539, -2.721], [4.618, 1.539, -1.633], [4.618, 4.618, -1.633], [1.539, 1.539, -1.633], [1.539, 4.618, -1.633], [4.618, 3.079, -0.544], [4.618, 0.0, -0.544], [1.539, 3.079, -0.544], [1.539, 0.0, -0.544], [0.0, 0.0, 0.544], [0.0, 3.079, 0.544], [3.079, 0.0, 0.544], [3.079, 3.079, 0.544], [0.0, 1.539, 1.633], [0.0, 4.618, 1.633], [3.079, 1.539, 1.633], [3.079, 4.618, 1.633], [1.539, 4.618, 2.721], [1.539, 1.539, 2.721], [4.618, 4.618, 2.721], [4.618, 1.539, 2.721], [1.539, 0.0, 3.81], [1.539, 3.079, 3.81], [4.618, 0.0, 3.81], [4.618, 3.079, 3.81], [3.078, 3.08, 4.902], [3.079, 0.003, 4.904], [6.158, 3.074, 4.897], [6.158, 0.005, 4.899], [6.16, 4.616, 5.975], [3.078, 4.619, 5.996], [3.077, 1.544, 6.006], [0.001, 1.542, 5.998], [4.634, 4.62, 7.067], [1.526, 4.62, 7.071], [4.614, 1.545, 7.097], [1.542, 1.544, 7.1], [4.626, 6.148, 8.168], [1.534, 6.146, 8.174], [4.626, 3.097, 8.182], [1.532, 3.097, 8.187], [0.001, 0.034, 9.248], [6.157, 3.075, 9.268], [3.082, 5.986, 9.26], [3.08, 3.245, 9.28], [3.095, 1.51, 10.66], [0.018, 1.55, 10.68], [6.063, 4.653, 10.719], [2.65, 3.822, 12.91], [0.56, 4.77, 13.413], [5.443, 2.819, 13.573], [1.756, 0.645, 13.74], [4.898, 6.013, 14.433], [1.426, 2.757, 14.782], [2.798, 4.992, 15.038], [5.477, 3.951, 15.681], [0.713, 0.039, 15.898], [3.355, 2.921, 16.233], [0.326, 2.143, 16.957], [2.792, -0.02, 17.186], [1.593, 4.119, 17.351], [5.637, 5.189, 17.756], [2.394, 3.707, 19.625], [0.284, 4.775, 20.02], [5.234, 2.758, 20.171], [1.556, 0.59, 20.411], [4.666, 5.968, 21.126], [1.146, 2.692, 21.474], [2.548, 4.939, 21.708], [5.212, 3.895, 22.322], [0.436, 6.115, 22.576], [3.112, 2.87, 22.944]]}}, {"contact_face": "(01-12)", "contact_strains_percent": [-0.1, -4.8], "area_angstrom2": 56.9, "formula": "C60Mo12S21Si66", "electron_barrier_eV": -0.06, "hole_barrier_eV": 2.28, "interface_energy_J_per_m2": 1.35, "rough_electron_barriers_at_the_semiconductors_upper_and_lower_faces_from_the_field_in_its_middle_eV": [0.35, -0.48], "k_mesh": [4, 4, 1], "largest_force_eV_per_angstrom": 0.092, "relaxation_settled": true, "thickest_mixed_layer_angstrom": 0.0, "contact_atoms": 33, "contact_atoms_over_3.6_angstrom_from_the_semiconductors": 22, "structure_from_the_learned_potential": {"lattice_angstrom": [[6.157, 0.0, 0.0], [0.0, 9.236, 0.0], [0.09, -2.57, 35.009]], "species": ["Mo", "Mo", "S", "S", "Mo", "Mo", "S", "S", "S", "S", "S", "S", "Si", "Si", "Si", "Si", "Si", "Si", "C", "C", "C", "C", "C", "C", "Si", "Si", "Si", "Si", "Si", "Si", "C", "C", "C", "C", "C", "C", "Si", "Si", "Si", "Si", "Si", "Si", "C", "C", "C", "C", "C", "C", "Si", "Si", "Si", "Si", "Si", "Si", "C", "C", "C", "C", "C", "C", "Si", "Si", "Si", "Si", "Si", "Si", "C", "C", "C", "C", "C", "C", "Si", "Si", "Si", "Si", "Si", "Si", "C", "C", "C", "C", "C", "C", "Si", "Si", "Si", "Si", "Si", "Si", "C", "C", "C", "C", "C", "C", "Si", "Si", "Si", "Si", "Si", "Si", "C", "C", "C", "C", "C", "C", "Si", "Si", "Si", "Si", "Si", "Si", "C", "C", "C", "C", "C", "C", "Si", "Si", "Si", "Si", "Si", "Si", "C", "C", "C", "C", "C", "C", "Si", "Si", "Si", "Si", "Si", "Si", "S", "S", "S", "Mo", "Mo", "S", "S", "Mo", "Mo", "S", "S", "Mo", "Mo", "S", "S", "S", "S", "Mo", "Mo", "S", "S"], "cartesian_positions_angstrom": [[2.937, 8.927, -17.349], [0.248, 0.949, -17.094], [5.492, 3.198, -16.83], [2.379, 2.047, -16.886], [4.979, 8.059, -15.996], [4.347, 1.392, -15.693], [3.04, 8.932, -14.624], [0.092, 0.257, -14.578], [4.685, 6.222, -13.996], [1.567, 6.252, -13.968], [1.512, 2.995, -13.905], [4.556, 3.114, -13.882], [3.09, 6.185, -12.544], [3.463, 9.21, -12.484], [0.055, 6.191, -12.526], [5.778, 0.035, -12.457], [0.002, 3.073, -12.479], [3.012, 3.061, -12.46], [0.022, 7.714, -11.461], [3.098, 7.689, -11.45], [3.056, 1.514, -11.446], [3.079, 4.639, -11.462], [6.15, 4.642, -11.461], [6.138, 1.552, -11.421], [1.554, 7.717, -10.361], [1.527, 1.521, -10.346], [1.538, 4.636, -10.342], [4.632, 7.689, -10.329], [4.614, 4.632, -10.342], [4.6, 1.551, -10.316], [1.537, 3.082, -9.284], [1.54, 6.173, -9.277], [4.609, 3.096, -9.264], [1.538, 9.234, -9.265], [4.616, 9.235, -9.26], [4.624, 6.157, -9.259], [-0.001, 3.085, -8.167], [3.071, 3.087, -8.163], [0.006, 6.161, -8.16], [3.078, 6.162, -8.162], [0.0, 9.236, -8.158], [3.077, 9.236, -8.158], [0.002, 4.62, -7.087], [0.0, 1.545, -7.09], [3.076, 1.545, -7.089], [3.074, 4.624, -7.086], [0.0, 7.698, -7.083], [3.078, 7.698, -7.084], [4.617, 4.62, -5.988], [4.617, 1.543, -5.989], [1.539, 1.542, -5.987], [1.538, 4.62, -5.984], [4.618, 7.697, -5.985], [1.539, 7.698, -5.984], [1.539, 3.08, -4.904], [1.539, 6.159, -4.903], [1.539, 0.002, -4.904], [4.618, 3.081, -4.906], [4.618, 6.157, -4.904], [4.618, 0.003, -4.906], [3.079, 0.0, -3.81], [3.079, 3.079, -3.81], [3.079, 6.157, -3.81], [6.157, 0.0, -3.81], [6.157, 3.079, -3.81], [6.157, 6.157, -3.81], [3.079, 1.539, -2.721], [3.079, 4.618, -2.721], [3.079, 7.696, -2.721], [6.157, 1.539, -2.721], [6.157, 4.618, -2.721], [6.157, 7.696, -2.721], [4.618, 7.696, -1.633], [4.618, 1.539, -1.633], [4.618, 4.618, -1.633], [1.539, 7.696, -1.633], [1.539, 1.539, -1.633], [1.539, 4.618, -1.633], [4.618, 0.0, -0.544], [4.618, 3.079, -0.544], [4.618, 6.157, -0.544], [1.539, 0.0, -0.544], [1.539, 3.079, -0.544], [1.539, 6.157, -0.544], [0.0, 6.157, 0.544], [0.0, 0.0, 0.544], [0.0, 3.079, 0.544], [3.079, 6.157, 0.544], [3.079, 0.0, 0.544], [3.079, 3.079, 0.544], [0.0, 7.696, 1.633], [0.0, 1.539, 1.633], [0.0, 4.618, 1.633], [3.079, 7.696, 1.633], [3.079, 1.539, 1.633], [3.079, 4.618, 1.633], [1.539, 4.618, 2.721], [1.539, 7.696, 2.721], [1.539, 1.539, 2.721], [4.618, 4.618, 2.721], [4.618, 7.696, 2.721], [4.618, 1.539, 2.721], [1.539, 6.157, 3.81], [1.539, 0.0, 3.81], [1.539, 3.079, 3.81], [4.618, 6.157, 3.81], [4.618, 0.0, 3.81], [4.618, 3.079, 3.81], [3.079, 3.072, 4.905], [3.076, 6.15, 4.895], [3.078, 0.011, 4.896], [6.158, 3.062, 4.892], [6.16, 6.159, 4.887], [6.158, 0.006, 4.9], [0.005, 4.606, 5.952], [3.069, 7.703, 5.966], [6.152, 7.702, 5.986], [3.08, 4.607, 6.003], [0.005, 1.535, 6.023], [3.081, 1.539, 6.023], [4.663, 4.615, 7.05], [4.594, 7.701, 7.047], [1.504, 4.603, 7.062], [1.546, 7.704, 7.058], [4.623, 1.534, 7.12], [1.544, 1.532, 7.128], [1.513, 6.149, 8.11], [4.624, 6.157, 8.12], [4.681, 3.108, 8.184], [4.596, 9.199, 8.184], [1.536, 3.084, 8.225], [1.523, 9.218, 8.217], [3.066, 5.904, 9.129], [3.128, 3.435, 9.174], [6.149, 6.524, 9.18], [3.066, 9.122, 9.242], [6.116, 9.02, 9.375], [0.014, 2.958, 9.406], [3.348, 1.71, 10.584], [0.181, 4.852, 10.599], [2.959, 7.451, 10.61], [5.639, 1.389, 11.506], [4.713, 3.916, 12.217], [4.621, 8.734, 12.634], [1.339, 0.638, 12.768], [3.513, 1.616, 13.047], [0.695, 2.94, 13.419], [2.828, 4.002, 13.597], [5.856, 5.118, 13.901], [5.686, 0.75, 14.316], [4.707, 3.218, 14.931], [3.134, 6.842, 15.305], [3.53, 1.187, 15.399], [0.276, 7.984, 15.561], [0.64, 2.359, 15.746], [5.197, 5.984, 16.206], [4.321, 8.49, 16.644], [4.016, 4.12, 17.255], [0.878, 5.207, 17.61]]}, "structure_relaxed_in_r2scan": {"lattice_angstrom": [[6.157, 0.0, 0.0], [0.0, 9.236, 0.0], [0.11, -2.543, 35.104]], "species": ["Mo", "Mo", "S", "S", "Mo", "Mo", "S", "S", "S", "S", "S", "S", "Si", "Si", "Si", "Si", "Si", "Si", "C", "C", "C", "C", "C", "C", "Si", "Si", "Si", "Si", "Si", "Si", "C", "C", "C", "C", "C", "C", "Si", "Si", "Si", "Si", "Si", "Si", "C", "C", "C", "C", "C", "C", "Si", "Si", "Si", "Si", "Si", "Si", "C", "C", "C", "C", "C", "C", "Si", "Si", "Si", "Si", "Si", "Si", "C", "C", "C", "C", "C", "C", "Si", "Si", "Si", "Si", "Si", "Si", "C", "C", "C", "C", "C", "C", "Si", "Si", "Si", "Si", "Si", "Si", "C", "C", "C", "C", "C", "C", "Si", "Si", "Si", "Si", "Si", "Si", "C", "C", "C", "C", "C", "C", "Si", "Si", "Si", "Si", "Si", "Si", "C", "C", "C", "C", "C", "C", "Si", "Si", "Si", "Si", "Si", "Si", "C", "C", "C", "C", "C", "C", "Si", "Si", "Si", "Si", "Si", "Si", "S", "S", "S", "Mo", "Mo", "S", "S", "Mo", "Mo", "S", "S", "Mo", "Mo", "S", "S", "S", "S", "Mo", "Mo", "S", "S"], "cartesian_positions_angstrom": [[2.993, 9.014, -17.404], [0.299, 0.939, -17.14], [5.529, 3.224, -16.84], [2.431, 2.17, -16.919], [5.049, 8.077, -16.116], [4.391, 1.439, -15.71], [3.073, 8.992, -14.641], [0.108, 0.213, -14.596], [4.667, 6.223, -13.986], [1.554, 6.254, -13.982], [1.514, 2.991, -13.929], [4.561, 3.124, -13.886], [3.08, 6.175, -12.552], [3.462, 9.199, -12.515], [0.041, 6.177, -12.538], [5.79, 0.02, -12.483], [0.006, 3.067, -12.494], [3.014, 3.059, -12.478], [0.019, 7.697, -11.462], [3.09, 7.678, -11.453], [3.061, 1.514, -11.456], [3.075, 4.632, -11.458], [6.151, 4.632, -11.457], [6.145, 1.546, -11.429], [1.55, 7.707, -10.376], [1.532, 1.514, -10.366], [1.536, 4.63, -10.348], [4.628, 7.68, -10.347], [4.614, 4.625, -10.351], [4.604, 1.546, -10.338], [1.54, 3.074, -9.282], [1.538, 6.167, -9.271], [4.61, 3.087, -9.265], [1.539, 9.228, -9.27], [4.616, 9.23, -9.27], [4.621, 6.152, -9.257], [0.002, 3.078, -8.176], [3.071, 3.081, -8.171], [0.005, 6.158, -8.167], [3.075, 6.159, -8.169], [-0.0, 9.232, -8.174], [3.077, 9.232, -8.173], [0.002, 4.615, -7.087], [-0.0, 1.538, -7.091], [3.077, 1.539, -7.09], [3.075, 4.619, -7.085], [-0.001, 7.697, -7.084], [3.077, 7.696, -7.085], [4.618, 4.617, -5.992], [4.617, 1.539, -5.993], [1.539, 1.539, -5.992], [1.538, 4.618, -5.989], [4.617, 7.696, -5.989], [1.538, 7.696, -5.989], [1.539, 3.078, -4.905], [1.539, 6.157, -4.904], [1.539, 0.0, -4.906], [4.618, 3.078, -4.907], [4.618, 6.156, -4.906], [4.618, 0.001, -4.906], [3.079, 0.0, -3.81], [3.079, 3.079, -3.81], [3.079, 6.157, -3.81], [6.157, 0.0, -3.81], [6.157, 3.079, -3.81], [6.157, 6.157, -3.81], [3.079, 1.539, -2.721], [3.079, 4.618, -2.721], [3.079, 7.696, -2.721], [6.157, 1.539, -2.721], [6.157, 4.618, -2.721], [6.157, 7.696, -2.721], [4.618, 7.696, -1.633], [4.618, 1.539, -1.633], [4.618, 4.618, -1.633], [1.539, 7.696, -1.633], [1.539, 1.539, -1.633], [1.539, 4.618, -1.633], [4.618, 0.0, -0.544], [4.618, 3.079, -0.544], [4.618, 6.157, -0.544], [1.539, 0.0, -0.544], [1.539, 3.079, -0.544], [1.539, 6.157, -0.544], [0.0, 6.157, 0.544], [0.0, 0.0, 0.544], [0.0, 3.079, 0.544], [3.079, 6.157, 0.544], [3.079, 0.0, 0.544], [3.079, 3.079, 0.544], [0.0, 7.696, 1.633], [0.0, 1.539, 1.633], [0.0, 4.618, 1.633], [3.079, 7.696, 1.633], [3.079, 1.539, 1.633], [3.079, 4.618, 1.633], [1.539, 4.618, 2.721], [1.539, 7.696, 2.721], [1.539, 1.539, 2.721], [4.618, 4.618, 2.721], [4.618, 7.696, 2.721], [4.618, 1.539, 2.721], [1.539, 6.157, 3.81], [1.539, 0.0, 3.81], [1.539, 3.079, 3.81], [4.618, 6.157, 3.81], [4.618, 0.0, 3.81], [4.618, 3.079, 3.81], [3.078, 3.072, 4.915], [3.075, 6.149, 4.902], [3.078, 0.01, 4.906], [6.156, 3.062, 4.902], [6.159, 6.164, 4.896], [6.156, 0.007, 4.911], [0.002, 4.611, 5.948], [3.071, 7.699, 5.962], [6.152, 7.705, 5.989], [3.079, 4.609, 5.997], [0.001, 1.534, 6.023], [3.077, 1.539, 6.023], [4.662, 4.616, 7.058], [4.591, 7.703, 7.06], [1.498, 4.603, 7.063], [1.55, 7.708, 7.067], [4.619, 1.536, 7.137], [1.538, 1.532, 7.141], [1.514, 6.148, 8.102], [4.618, 6.156, 8.124], [4.672, 3.115, 8.185], [4.592, 9.199, 8.196], [1.523, 3.087, 8.213], [1.518, 9.218, 8.224], [3.058, 5.934, 9.134], [3.11, 3.411, 9.16], [6.15, 6.516, 9.181], [3.061, 9.134, 9.247], [6.111, 8.998, 9.412], [0.008, 2.97, 9.428], [3.385, 1.735, 10.614], [0.196, 4.863, 10.616], [2.948, 7.456, 10.635], [5.66, 1.378, 11.485], [4.73, 3.951, 12.279], [4.663, 8.728, 12.704], [1.37, 0.667, 12.773], [3.542, 1.661, 13.056], [0.719, 3.012, 13.387], [2.855, 4.081, 13.658], [5.917, 5.212, 13.921], [5.732, 0.814, 14.331], [4.771, 3.235, 14.849], [3.252, 6.948, 15.348], [3.581, 1.231, 15.414], [0.344, 8.018, 15.596], [0.711, 2.409, 15.73], [5.265, 6.048, 16.304], [4.414, 8.552, 16.721], [4.052, 4.184, 17.288], [0.972, 5.195, 17.629]]}}, {"contact_face": "(11-20)", "contact_strains_percent": [2.5, -5.1], "area_angstrom2": 56.9, "formula": "C54Mo13S24Si60", "electron_barrier_eV": -0.08, "hole_barrier_eV": 2.3, "interface_energy_J_per_m2": 1.47, "rough_electron_barriers_at_the_semiconductors_upper_and_lower_faces_from_the_field_in_its_middle_eV": [-0.03, -0.14], "k_mesh": [4, 4, 1], "largest_force_eV_per_angstrom": 0.129, "relaxation_settled": true, "thickest_mixed_layer_angstrom": 0.0, "contact_atoms": 37, "contact_atoms_over_3.6_angstrom_from_the_semiconductors": 27, "structure_from_the_learned_potential": {"lattice_angstrom": [[6.157, 0.0, 0.0], [0.0, 9.236, 0.0], [-1.588, -4.185, 35.01]], "species": ["S", "S", "Mo", "Mo", "S", "Mo", "S", "S", "S", "S", "S", "Si", "Si", "Si", "Si", "Si", "Si", "C", "C", "C", "C", "C", "C", "Si", "Si", "Si", "Si", "Si", "Si", "C", "C", "C", "C", "C", "C", "Si", "Si", "Si", "Si", "Si", "Si", "C", "C", "C", "C", "C", "C", "Si", "Si", "Si", "Si", "Si", "Si", "C", "C", "C", "C", "C", "C", "Si", "Si", "Si", "Si", "Si", "Si", "C", "C", "C", "C", "C", "C", "Si", "Si", "Si", "Si", "Si", "Si", "C", "C", "C", "C", "C", "C", "Si", "Si", "Si", "Si", "Si", "Si", "C", "C", "C", "C", "C", "C", "Si", "Si", "Si", "Si", "Si", "Si", "C", "C", "C", "C", "C", "C", "Si", "Si", "Si", "Si", "Si", "Si", "C", "C", "C", "C", "C", "C", "Si", "Si", "Si", "Si", "Si", "Si", "S", "S", "S", "Mo", "S", "S", "S", "S", "Mo", "S", "Mo", "Mo", "S", "S", "Mo", "Mo", "S", "Mo", "S", "S", "S", "S", "Mo", "S", "Mo", "Mo"], "cartesian_positions_angstrom": [[4.149, 1.418, -15.007], [0.858, 5.637, -14.731], [0.698, 8.051, -14.223], [2.909, 6.61, -13.913], [0.826, 1.21, -13.826], [2.921, 0.038, -13.512], [4.774, 7.807, -12.71], [1.797, 7.719, -12.14], [3.095, 4.732, -11.81], [0.004, 4.57, -11.791], [3.138, 1.603, -11.628], [5.0, 7.704, -10.362], [1.532, 4.633, -10.357], [4.64, 4.631, -10.353], [1.292, 1.537, -10.33], [4.909, 1.539, -10.318], [1.131, 7.692, -10.156], [4.608, 6.166, -9.304], [4.632, 9.228, -9.291], [1.541, 3.095, -9.281], [4.636, 3.096, -9.277], [1.524, 6.128, -9.241], [1.521, 0.019, -9.236], [3.087, 9.238, -8.206], [3.08, 6.168, -8.186], [3.087, 3.072, -8.186], [0.006, 3.106, -8.149], [6.136, 6.139, -8.138], [6.144, 0.009, -8.121], [3.085, 1.537, -7.106], [3.08, 7.702, -7.106], [3.084, 4.62, -7.105], [6.153, 1.56, -7.076], [6.15, 7.69, -7.076], [6.151, 4.62, -7.061], [1.547, 1.543, -5.99], [1.544, 7.697, -5.989], [4.612, 1.546, -5.983], [1.548, 4.621, -5.985], [4.61, 7.697, -5.984], [4.608, 4.618, -5.978], [1.543, 3.08, -4.909], [1.543, 6.16, -4.908], [1.541, 0.002, -4.911], [4.614, 3.08, -4.902], [4.613, 6.159, -4.904], [4.616, 0.002, -4.908], [3.079, 0.0, -3.81], [3.079, 3.079, -3.81], [3.079, 6.157, -3.81], [6.157, 0.0, -3.81], [6.157, 3.079, -3.81], [6.157, 6.157, -3.81], [3.079, 1.539, -2.721], [3.079, 4.618, -2.721], [3.079, 7.696, -2.721], [6.157, 1.539, -2.721], [6.157, 4.618, -2.721], [6.157, 7.696, -2.721], [4.618, 7.696, -1.633], [4.618, 1.539, -1.633], [4.618, 4.618, -1.633], [1.539, 7.696, -1.633], [1.539, 1.539, -1.633], [1.539, 4.618, -1.633], [4.618, 0.0, -0.544], [4.618, 3.079, -0.544], [4.618, 6.157, -0.544], [1.539, 0.0, -0.544], [1.539, 3.079, -0.544], [1.539, 6.157, -0.544], [0.0, 6.157, 0.544], [0.0, 0.0, 0.544], [0.0, 3.079, 0.544], [3.079, 6.157, 0.544], [3.079, 0.0, 0.544], [3.079, 3.079, 0.544], [0.0, 7.696, 1.633], [0.0, 1.539, 1.633], [0.0, 4.618, 1.633], [3.079, 7.696, 1.633], [3.079, 1.539, 1.633], [3.079, 4.618, 1.633], [1.539, 4.618, 2.721], [1.539, 7.696, 2.721], [1.539, 1.539, 2.721], [4.618, 4.618, 2.721], [4.618, 7.696, 2.721], [4.618, 1.539, 2.721], [1.539, 6.157, 3.81], [1.539, 0.0, 3.81], [1.539, 3.079, 3.81], [4.618, 6.157, 3.81], [4.618, 0.0, 3.81], [4.618, 3.079, 3.81], [3.076, 3.089, 4.898], [3.076, 6.144, 4.893], [3.076, -0.002, 4.886], [6.16, 3.09, 4.889], [6.16, 6.15, 4.9], [6.16, -0.013, 4.886], [0.001, 1.54, 5.946], [3.068, 1.545, 5.97], [3.077, 7.676, 5.976], [0.007, 7.679, 6.006], [0.008, 4.623, 6.024], [3.077, 4.631, 6.034], [4.633, 1.53, 7.008], [1.514, 1.541, 7.032], [4.599, 7.683, 7.058], [1.566, 7.691, 7.076], [4.629, 4.615, 7.115], [1.535, 4.622, 7.136], [4.599, 0.005, 8.088], [1.541, 0.018, 8.124], [4.619, 3.033, 8.132], [1.523, 3.052, 8.194], [4.646, 6.159, 8.245], [1.554, 6.163, 8.277], [6.132, 9.008, 9.133], [3.085, 0.26, 9.176], [3.088, 2.711, 9.188], [6.127, 3.061, 9.268], [3.12, 6.185, 9.31], [0.015, 6.633, 9.308], [6.032, 1.353, 10.6], [3.152, 7.867, 10.628], [3.222, 4.352, 10.7], [5.528, 4.045, 11.467], [0.09, 6.193, 11.489], [1.599, 0.211, 12.722], [5.983, 3.12, 13.403], [4.673, 9.109, 13.798], [0.424, 7.65, 13.811], [2.416, 6.371, 14.201], [0.443, 1.114, 14.59], [2.514, 8.762, 14.843], [5.344, 6.09, 15.204], [2.525, 1.898, 15.557], [5.341, 8.402, 16.052], [1.212, 6.79, 16.268], [5.511, 1.548, 16.722], [1.46, 0.416, 17.1], [3.19, 7.947, 17.093], [1.467, 4.504, 17.217], [0.182, 7.925, 18.225], [4.668, 4.457, 18.455], [0.261, 2.834, 18.596], [2.395, 1.682, 19.042], [0.434, 5.716, 19.129], [2.5, 4.126, 19.328]]}, "structure_relaxed_in_r2scan": {"lattice_angstrom": [[6.157, 0.0, 0.0], [0.0, 9.236, 0.0], [-1.281, -3.984, 35.252]], "species": ["S", "S", "Mo", "Mo", "S", "Mo", "S", "S", "S", "S", "S", "Si", "Si", "Si", "Si", "Si", "Si", "C", "C", "C", "C", "C", "C", "Si", "Si", "Si", "Si", "Si", "Si", "C", "C", "C", "C", "C", "C", "Si", "Si", "Si", "Si", "Si", "Si", "C", "C", "C", "C", "C", "C", "Si", "Si", "Si", "Si", "Si", "Si", "C", "C", "C", "C", "C", "C", "Si", "Si", "Si", "Si", "Si", "Si", "C", "C", "C", "C", "C", "C", "Si", "Si", "Si", "Si", "Si", "Si", "C", "C", "C", "C", "C", "C", "Si", "Si", "Si", "Si", "Si", "Si", "C", "C", "C", "C", "C", "C", "Si", "Si", "Si", "Si", "Si", "Si", "C", "C", "C", "C", "C", "C", "Si", "Si", "Si", "Si", "Si", "Si", "C", "C", "C", "C", "C", "C", "Si", "Si", "Si", "Si", "Si", "Si", "S", "S", "S", "Mo", "S", "S", "S", "S", "Mo", "S", "Mo", "Mo", "S", "S", "Mo", "Mo", "S", "Mo", "S", "S", "S", "S", "Mo", "S", "Mo", "Mo"], "cartesian_positions_angstrom": [[4.032, 1.524, -15.135], [0.815, 5.644, -15.008], [0.699, 8.093, -14.472], [2.825, 6.599, -14.156], [0.818, 1.247, -14.012], [2.889, 0.07, -13.653], [4.732, 7.77, -13.288], [1.809, 7.688, -12.266], [3.092, 4.735, -11.808], [-0.006, 4.598, -11.811], [3.145, 1.595, -11.718], [4.893, 7.692, -10.38], [1.529, 4.637, -10.37], [4.63, 4.638, -10.353], [1.342, 1.53, -10.351], [4.846, 1.522, -10.315], [1.097, 7.686, -10.254], [4.615, 6.139, -9.262], [4.628, 9.24, -9.254], [1.541, 3.09, -9.296], [4.634, 3.09, -9.283], [1.519, 6.141, -9.267], [1.524, 0.002, -9.274], [3.078, 9.237, -8.209], [3.075, 6.16, -8.196], [3.084, 3.068, -8.193], [0.008, 3.101, -8.162], [6.137, 6.139, -8.154], [6.147, -0.001, -8.146], [3.077, 1.54, -7.097], [3.072, 7.698, -7.108], [3.074, 4.61, -7.099], [6.159, 1.553, -7.079], [6.156, 7.689, -7.077], [6.159, 4.613, -7.062], [1.543, 1.54, -5.991], [1.544, 7.694, -5.995], [4.614, 1.538, -5.992], [1.547, 4.616, -5.986], [4.607, 7.693, -6.0], [4.608, 4.62, -5.991], [1.544, 3.077, -4.9], [1.542, 6.157, -4.902], [1.54, -0.002, -4.905], [4.614, 3.08, -4.905], [4.615, 6.16, -4.902], [4.616, -0.006, -4.906], [3.079, 0.0, -3.81], [3.079, 3.079, -3.81], [3.079, 6.157, -3.81], [6.157, 0.0, -3.81], [6.157, 3.079, -3.81], [6.157, 6.157, -3.81], [3.079, 1.539, -2.721], [3.079, 4.618, -2.721], [3.079, 7.696, -2.721], [6.157, 1.539, -2.721], [6.157, 4.618, -2.721], [6.157, 7.696, -2.721], [4.618, 7.696, -1.633], [4.618, 1.539, -1.633], [4.618, 4.618, -1.633], [1.539, 7.696, -1.633], [1.539, 1.539, -1.633], [1.539, 4.618, -1.633], [4.618, 0.0, -0.544], [4.618, 3.079, -0.544], [4.618, 6.157, -0.544], [1.539, 0.0, -0.544], [1.539, 3.079, -0.544], [1.539, 6.157, -0.544], [0.0, 6.157, 0.544], [0.0, 0.0, 0.544], [0.0, 3.079, 0.544], [3.079, 6.157, 0.544], [3.079, 0.0, 0.544], [3.079, 3.079, 0.544], [0.0, 7.696, 1.633], [0.0, 1.539, 1.633], [0.0, 4.618, 1.633], [3.079, 7.696, 1.633], [3.079, 1.539, 1.633], [3.079, 4.618, 1.633], [1.539, 4.618, 2.721], [1.539, 7.696, 2.721], [1.539, 1.539, 2.721], [4.618, 4.618, 2.721], [4.618, 7.696, 2.721], [4.618, 1.539, 2.721], [1.539, 6.157, 3.81], [1.539, 0.0, 3.81], [1.539, 3.079, 3.81], [4.618, 6.157, 3.81], [4.618, 0.0, 3.81], [4.618, 3.079, 3.81], [3.076, 3.093, 4.907], [3.076, 6.144, 4.902], [3.075, 0.005, 4.893], [6.159, 3.093, 4.898], [6.16, 6.151, 4.912], [6.161, -0.008, 4.895], [0.002, 1.545, 5.947], [3.065, 1.551, 5.966], [3.077, 7.681, 5.971], [0.009, 7.683, 6.01], [0.007, 4.624, 6.027], [3.076, 4.631, 6.039], [4.63, 1.549, 7.016], [1.511, 1.555, 7.048], [4.594, 7.693, 7.064], [1.576, 7.699, 7.087], [4.629, 4.615, 7.135], [1.534, 4.624, 7.158], [4.587, 0.018, 8.07], [1.547, 0.026, 8.117], [4.626, 3.036, 8.14], [1.508, 3.056, 8.202], [4.645, 6.174, 8.252], [1.573, 6.174, 8.288], [6.124, 9.051, 9.111], [3.086, 0.256, 9.18], [3.088, 2.766, 9.188], [6.117, 3.087, 9.338], [3.135, 6.188, 9.336], [0.024, 6.649, 9.304], [5.988, 1.315, 10.626], [3.172, 7.883, 10.67], [3.264, 4.35, 10.749], [5.637, 4.215, 11.494], [0.141, 6.352, 11.482], [1.772, 0.425, 12.749], [6.176, 3.364, 13.418], [4.848, 9.344, 13.764], [0.611, 7.882, 13.87], [2.581, 6.604, 14.269], [0.619, 1.337, 14.612], [2.696, 8.981, 14.912], [5.6, 6.308, 15.268], [2.672, 2.132, 15.575], [5.556, 8.643, 16.053], [1.461, 6.996, 16.36], [5.702, 1.836, 16.725], [1.635, 0.663, 17.139], [3.42, 8.203, 17.177], [1.736, 4.777, 17.32], [0.433, 8.159, 18.221], [4.925, 4.778, 18.46], [0.521, 3.104, 18.613], [2.636, 1.938, 19.042], [0.716, 5.983, 19.166], [2.787, 4.38, 19.49]]}}], "notes_on_the_results": {"notes": ["at electron barriers under 0.02 eV the Fermi level is inside r²SCAN's own conduction band, whose electrons may hold the barrier up", "the search could add or remove atoms at the chemical potentials given, as if from a reservoir, and the interface energy includes what that gained; had the two crystals been their only source, with pure elements left over, the same cells would give 2.27 J/m², or less if those elements reacted in turn"]}, "run_times": ["structure search with the learned potential PET-MAD, 3 runs (110 to 159 atoms): 572 to 775 s each on 16 vCPUs (AMD EPYC).", "r²SCAN relaxation in our DFT code, 3 runs (110 to 159 atoms): 168 to 371 s each on 16 vCPUs (Intel Xeon).", "r²SCAN single point in our DFT code (110 atoms): 228 s on 16 vCPUs (Intel Xeon).", "r²SCAN single point in our DFT code, 2 runs (151 to 159 atoms): 186 to 200 s each on 16 vCPUs (Intel Xeon)."]}